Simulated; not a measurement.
{"formula": "SnS2", "space_group": "R-3m", "property": "shifts of the vibrations at Γ with pressure", "method": {"name": "harmonic modes at Γ, from force constants by displacements in r²SCAN+rVV10, in cells with 2% less and more volume, with the shape and atoms relaxed", "program": "The DFT code, with our own scripts for the modes and their slopes", "known_error": "In our tests on 14 insulators without moments, half of 62 measured slopes, all under 10 cm⁻¹ per GPa, were met within 0.4, and nine in ten within 1.1."}, "notes": ["A Grüneisen parameter is −d ln ν/d ln V, and a slope is that times the frequency over the bulk modulus, both at zero pressure and 0 K.", "Under 50 cm⁻¹ neither a Grüneisen parameter nor a slope counts as a value, since a small error in the forces can change them much.", "In our tests, two codes' Grüneisen parameters differed by up to 0.15 for lines above 170 cm⁻¹, and mostly by up to 0.4 for those from 90 to 150, and none under 90 was compared. For a line near 90 cm⁻¹ that pressure softens fast, they were −5.9 and −4.4.", "Polar modes are taken at their transverse frequencies.", "The values leave out spin–orbit coupling.", "The remaining notes are on the crystal's structure and ground state.", "The gap in r²SCAN+rVV10 is typically 20 to 30% too narrow, by our tests."], "values": {"highest_mode_slope_cm-1_per_GPa": 3.9, "highest_mode_gruneisen_parameter": 0.27, "least_gruneisen_parameter_of_modes_from_50_cm-1": 0.09, "modes": [{"frequency_cm-1": 23, "symmetry": "Eg", "allowed_in": "Raman", "gruneisen_parameter": null, "slope_cm-1_per_GPa": null, "kinetic_energy_and_motion": "Sn 67%, S 33%"}, {"frequency_cm-1": 23, "symmetry": "Eu", "allowed_in": "infrared", "gruneisen_parameter": null, "slope_cm-1_per_GPa": null, "kinetic_energy_and_motion": "Sn 67%, S 33%"}, {"frequency_cm-1": 39, "symmetry": "A1g", "allowed_in": "Raman", "gruneisen_parameter": null, "slope_cm-1_per_GPa": null, "kinetic_energy_and_motion": "Sn 66%, S 34%"}, {"frequency_cm-1": 39, "symmetry": "A2u", "allowed_in": "infrared", "gruneisen_parameter": null, "slope_cm-1_per_GPa": null, "kinetic_energy_and_motion": "Sn 66%, S 34%"}, {"frequency_cm-1": 200, "symmetry": "Eu", "allowed_in": "infrared", "gruneisen_parameter": 0.3, "slope_cm-1_per_GPa": 2.4, "kinetic_energy_and_motion": "S 99%"}, {"frequency_cm-1": 201, "symmetry": "Eg", "allowed_in": "Raman", "gruneisen_parameter": 0.33, "slope_cm-1_per_GPa": 2.6, "kinetic_energy_and_motion": "S 95%"}, {"frequency_cm-1": 208, "symmetry": "Eg", "allowed_in": "Raman", "gruneisen_parameter": 0.71, "slope_cm-1_per_GPa": 5.9, "kinetic_energy_and_motion": "S 99%"}, {"frequency_cm-1": 208, "symmetry": "Eu", "allowed_in": "infrared", "gruneisen_parameter": 0.41, "slope_cm-1_per_GPa": 3.4, "kinetic_energy_and_motion": "S 65%, Sn 35%; stretches Sn–S"}, {"frequency_cm-1": 214, "symmetry": "Eu", "allowed_in": "infrared", "gruneisen_parameter": 0.69, "slope_cm-1_per_GPa": 5.9, "kinetic_energy_and_motion": "S 68%, Sn 32%; stretches Sn–S"}, {"frequency_cm-1": 216, "symmetry": "Eg", "allowed_in": "Raman", "gruneisen_parameter": 0.82, "slope_cm-1_per_GPa": 7.1, "kinetic_energy_and_motion": "S 73%, Sn 27%; stretches Sn–S"}, {"frequency_cm-1": 313, "symmetry": "A2u", "allowed_in": "infrared", "gruneisen_parameter": 0.26, "slope_cm-1_per_GPa": 3.2, "kinetic_energy_and_motion": "S 100%"}, {"frequency_cm-1": 314, "symmetry": "A1g", "allowed_in": "Raman", "gruneisen_parameter": 0.3, "slope_cm-1_per_GPa": 3.8, "kinetic_energy_and_motion": "S 100%"}, {"frequency_cm-1": 317, "symmetry": "A1g", "allowed_in": "Raman", "gruneisen_parameter": 0.44, "slope_cm-1_per_GPa": 5.6, "kinetic_energy_and_motion": "S 100%"}, {"frequency_cm-1": 344, "symmetry": "A2u", "allowed_in": "infrared", "gruneisen_parameter": 0.09, "slope_cm-1_per_GPa": 1.2, "kinetic_energy_and_motion": "S 65%, Sn 35%; stretches Sn–S"}, {"frequency_cm-1": 361, "symmetry": "A1g", "allowed_in": "Raman", "gruneisen_parameter": 0.26, "slope_cm-1_per_GPa": 3.7, "kinetic_energy_and_motion": "S 66%, Sn 34%; stretches Sn–S"}, {"frequency_cm-1": 361, "symmetry": "A2u", "allowed_in": "infrared", "gruneisen_parameter": 0.27, "slope_cm-1_per_GPa": 3.9, "kinetic_energy_and_motion": "S 66%, Sn 34%; stretches Sn–S"}], "bulk_modulus_GPa": 25, "percent_change_of_axes_for_1_percent_of_volume": {"a": 0.09, "c": 0.82}}, "measured": ["Measured on SnS2 (berndtite, P-3m1): bulk modulus 29 GPa (single crystal, linear P-V fit to 5 GPa, static compression).", "Measured on SnS2 (berndtite, P-3m1): bulk modulus 29 GPa (single crystal, isothermal, linear P-V fit to 5 GPa, static compression)."], "structure": {"cell": {"a": 3.661, "c": 53.699}, "sites": [["Sn", "3a", 0, 0, 0], ["Sn", "6c", 0, 0, 0.4445], ["S", "6c", 0, 0, 0.1385], ["S", "6c", 0, 0, 0.2494], ["S", "6c", 0, 0, 0.3606]], "relaxed_in": "r²SCAN+rVV10", "starting_structure": "a calculated one from the Materials Cloud three-dimensional crystals database, as copied in the data set Massive Atomic Diversity"}, "ground_state": {"method": "r²SCAN+rVV10", "program": "dft", "energy_above_hull_meV_per_atom": 0, "magnetic_order": "none"}, "notes_on_the_results": {"notes": ["A separate calculation of its harmonic spectrum, by frozen waves, found no imaginary mode at its own wavevectors."]}, "run_times": {"this_property": ["r²SCAN+rVV10 relaxation in a fixed cell, 5 runs (9 atoms, 200 k-points): from 5 s (2 steps) to 10 s (4 steps) on 16 vCPUs (AMD EPYC), summing to 33 s.", "r²SCAN+rVV10 finite-difference Γ-point phonons with their ground state, 3 runs (9 atoms, 100 k-points): 22 to 26 s each on 16 vCPUs (AMD EPYC), summing to 70 s.", "Together these used 27 vCPU-minutes."]}}